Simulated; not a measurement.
{"formula": "Ta2V3Si", "space_group": "P6_3/mmc", "property": "surface energy and work function", "of": {"face": "(1 0 -1 0)", "termination": "half a plane of Si, with 2 V at 0.73 Å beneath it as cut"}, "method": {"name": "r²SCAN on a slab", "program": "dft", "known_error": "In our r²SCAN tests, work functions were 0.2 eV too low on average and up to 0.7 (37 faces of 16 crystals), and five elements' mean surface energies within 21% of measurement; compounds' are untested."}, "notes": ["The surface stress is rough: in our test on one face of a metal, it went from 0.8 to 1.9 N/m with the mesh and the thickness.", "The cut leaves half of one plane on each side, and a face that ends in a whole plane can have very different values.", "The slab is bare and stoichiometric. A learned potential (PET-OMat) chose its cut and starting positions, from which r²SCAN relaxed it. A reconstruction may have been missed, and no other thickness was tried.", "The values leave out spin–orbit coupling."], "structure": {"cell": {"a": 4.915, "c": 8.349}, "sites": [["Ta", "4f", "1/3", "2/3", 0.0616], ["V", "6h", 0.8292, 0.6584, 0.25], ["Si", "2a", 0, 0, 0]], "relaxed_in": "r²SCAN", "starting_structure": "a calculated one from the Materials Project", "slab": {"atoms": 72, "thickness_A": 12.8, "surface_cell": {"a": 8.35, "b": 9.83, "gamma": 90.0}}}, "values": {"surface_energy_J_per_m2": 2.64, "work_function_eV": 4.39, "tensile_surface_stress_averaged_over_directions_N_per_m": 2.4, "outer_atoms_move_out_from_slab_middle_A": {"Si": -0.29}}, "ground_state": {"method": "r²SCAN", "program": "dft", "energy_above_hull_meV_per_atom": 36, "magnetic_order": "none"}, "notes_on_the_results": {"notes": ["The cut breaks 19.5 Ta–V (2.92 Å), 14.6 Ta–Si (2.88 Å), 14.6 V–Si (2.54 Å), 9.7 V–V (2.52 Å) and 4.9 Ta–Ta (3.02 Å) bonds per nm², for the two new faces together.", "Another cut of this face gives 2.7 J/m², as the mean of its two sides."]}, "run_times": {"this_property": ["The learned potential PET-OMat, first guess at the structure, which DFT may not use (12 atoms): 12 s on 4 vCPUs (AMD EPYC).", "The learned potential PET-OMat, screening and relaxations of candidate slabs, 3 runs (at most 112 atoms): from 44 s (1 face) to 3.2 min (12 faces) on 16 vCPUs, summing to 5.7 min.", "r²SCAN relaxation in a fixed cell, 5 runs (cell with vacuum): from 35 s (24 atoms, 64 k-points, 6 steps) to 2.5 min (36 atoms, 40 k-points, 13 steps) on 16 vCPUs (AMD EPYC), summing to 8.3 min.", "r²SCAN single point, 6 runs: from 25 s (24 atoms, 121 k-points, cell with vacuum) to 97 s (72 atoms, 42 k-points, cell with vacuum) on 16 vCPUs (AMD EPYC), summing to 5.7 min.", "r²SCAN single point, 3 runs: from 27 s (12 atoms, 968 k-points) to 1.8 min (24 atoms, 672 k-points) on 4 vCPUs, summing to 3.5 min.", "Together these used 5.5 vCPU-hours.", "These runs were for 5 cuts of its faces together."]}}